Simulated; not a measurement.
{"formula": "Rb2CeUO6", "space_group": "Fm-3m", "property": "band gap", "method": {"name": "HSE06, without phonons or spin–orbit coupling, but for the values that name the coupling", "program": "dft", "known_error": "In our three tests on gaps that end in an empty f level, HSE06 without spin–orbit coupling lay 0 to 1.1 eV above the measured optical gap."}, "notes": ["The change that spin–orbit coupling makes to the gap is from HSE06 made self-consistent with it."], "values": {"band_gap_eV": 3.63, "gap_type": "direct", "valence_top_at": "Γ", "conduction_bottom_at": "Γ", "least_direct_gap_eV": 3.63, "band_gap_with_spin_orbit_eV": 3.07, "least_direct_gap_with_spin_orbit_eV": 3.07}, "structure": {"cell": {"a": 8.707}, "sites": [["Rb", "8c", 0.25, 0.25, 0.25], ["Ce", "4a", 0, 0, 0], ["U", "4b", 0.5, 0.5, 0.5], ["O", "24e", 0.2599, 0, 0]], "relaxed_in": "r²SCAN", "starting_structure": "a calculated one from the Alexandria database"}, "ground_state": {"method": "r²SCAN", "program": "dft", "energy_above_hull_meV_per_atom": 37, "band_gap_eV": 2.08, "band_gap_with_spin_orbit_eV": 1.6, "magnetic_order": "none"}, "run_times": {"this_property": ["HSE06 single point, 2 runs (10 atoms): 8 s (3×3×3 k-mesh) and 16 s (4×4×4 k-mesh) on 16 vCPUs (Intel Xeon).", "HSE06+SOC single point (10 atoms, 3×3×3 k-mesh): 52 s on 16 vCPUs (Intel Xeon).", "Together these used 20 vCPU-minutes."]}}